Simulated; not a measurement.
{"formula": "Sr2GaTaO6", "space_group": "Fm-3m", "property": "band gap", "method": {"name": "HSE06, without phonons or spin–orbit coupling, but for the values that name the coupling", "program": "our DFT code"}, "notes": ["The change that spin–orbit coupling makes to the gap is from HSE06 made self-consistent with it.", "The remaining notes are on the crystal's structure and ground state.", "A measured crystal that otherwise matches it is reported with a distortion to a lower symmetry, which the calculated one lacks."], "structure": {"cell": {"a": 7.892}, "sites": [["Sr", "8c", 0.25, 0.25, 0.25], ["Ga", "4a", 0, 0, 0], ["Ta", "4b", 0.5, 0.5, 0.5], ["O", "24e", 0.2498, 0, 0]], "relaxed_in": "r²SCAN", "starting_structure": "a calculated one from the Open Quantum Materials Database"}, "values": {"band_gap_eV": 5.59, "gap_type": "direct", "valence_top_at": "Γ", "conduction_bottom_at": "Γ", "least_direct_gap_eV": 5.59, "band_gap_with_spin_orbit_eV": 5.49, "least_direct_gap_with_spin_orbit_eV": 5.49}, "ground_state": {"method": "r²SCAN", "program": "our DFT code", "energy_above_hull_meV_per_atom": 0, "band_gap_eV": 4.51, "band_gap_with_spin_orbit_eV": 4.4, "magnetic_order": "none"}, "repeats": [{"of": "relaxation and ground state", "report": ["VASP relaxed Sr₂GaTaO₆ again in r²SCAN, from our DFT code's structure but with its own starting spins, with VASP's own PAW files and energies of the elements. Our DFT code's values are in brackets.", "It has space group Fm-3m, with a = 7.899 Å (7.892 Å), and no atom shifted by more than 0.002 Å within the cell.", "Formation energy: −3.049 eV per atom (−3.048).", "Volume: 12.32 Å³ per atom (12.29).", "Gap in HSE06: 5.56 eV (5.59).", "Gap in r²SCAN: 4.51 eV (4.51).", "For the gap, VASP ran HSE06 on a coarse k-mesh. Its gap is corrected by the change in our DFT code's from that mesh to the ground state's, which is under 0.01 eV."], "run_times": {"this_calculation": ["The learned potential PET-OMat, finite-difference Hessian to precondition DFT's relaxation (10 atoms): 10 s on 4 vCPUs (Intel Xeon).", "Our DFT code, HSE06 single point with band energies (10 atoms, 3×3×3 k-mesh, bands at 1 k-point): 8 s on 16 vCPUs (AMD EPYC)."]}}], "notes_on_the_results": {"on_the_method": {"known_error": "In our tests on 35 oxides of early transition metals to which it gave over 4 eV, HSE06's gap was always wider than the measured one, mostly an edge of absorption, by 1.0 eV on average."}}, "run_times": {"this_property": ["Our DFT code, HSE06 single point, 2 runs (10 atoms): 7 s (3×3×3 k-mesh) and 8 s (4×4×4 k-mesh) on 16 vCPUs (AMD EPYC).", "Our DFT code, HSE06+SOC single point (10 atoms, 3×3×3 k-mesh): 21 s on 16 vCPUs (AMD EPYC).", "Together these used 9.6 vCPU-minutes."]}}